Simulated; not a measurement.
{"defect": "interstitial Si", "place": "6.8 Å into the Si₀.₇₅Ge₀.₂₅ from interface 1, the (001) interface of Si₀.₇₅Ge₀.₂₅ under Si", "stack": "Si₀.₇₅Ge₀.₂₅ on Si(001)", "series": ["interstitial Si in a stack of Si₀.₇₅Ge₀.₂₅ on Si(001), by its depth at interface 1, the (001) interface of Si₀.₇₅Ge₀.₂₅ under Si"], "model": "The clean cell has 240 atoms and is 12.2 × 12.2 Å in the plane. It repeats 17 Å of Si₀.₇₅Ge₀.₂₅ and 16 Å of Si, with no vacuum. The cell is a coherent (001) superlattice of 17 Å of Si₀.₇₅Ge₀.₂₅ and 16 Å of Si, with Si's r²SCAN lattice constant in the plane (a = 5.444 Å). The Si₀.₇₅Ge₀.₂₅ is compressed by 0.9%. The alloy is quasi-random, with nearly its mean composition in each plane, and its band edges are those of a small cell that was chosen to match larger random ones'. It was built from the ideal lattices, and r²SCAN relaxed its atoms and, with the alloy ordered, its period.", "method": "Plane-wave PAW DFT in our DFT code, with waves that fade out about a cutoff of 510 eV and end at 561, the one k-point (¼, ¼, ¼) and 0.01 eV of Gaussian smearing. The meta-GGA r²SCAN and the screened hybrid HSE06 each relaxed all the atoms, at a fixed lattice. The learned potential PET-MAD, which knows no charge, relaxed 68 starts near this site and proposed 30 forms. Rough neutral single points, and then the relaxed states' orbitals, suggested which charges could be stable with the Fermi level between about -0.2 and 1.2 eV on HSE06's scale below. No charge past ±4 was tried, nor past ±2 in a cell that differs from the clean one only by an O atom or an added H. r²SCAN relaxed the likeliest forms, and some that were built by rule, with the charge +4, +3, +2, +1, 0, −1 or −2. In each charge that it held, it also relaxed any new form among the lowest two that another learned potential found from those forms and 32 or more distortions. That search had two rounds, whose starts and forms are counted together, repeats included. The second had more and other distortions, and handed up to twice as many forms to r²SCAN. HSE06 relaxed the lowest of them and further starts, with the charge +2, +1, 0, −1 or −2. Each charge's lowest state was then solved again, in every functional, with a free spin and a search for lower electronic states. A charge counts only if it stays at the defect. Its periodic images are removed by this study's own solution of Komsa and Pasquarello's model, with a Gaussian charge and a fitted dipole between layers of calculated permittivity, lined up at the far atoms. As a check, HSE06 relaxed each state again in a cell of twice the area, without that search. A layer's band edges are calculated apart, in the same functional on a k-mesh, and lined up by the potential at its inner atoms. They are the bulk material's, and lack a thin layer's confinement, though a monolayer's are those of the lone sheet. A crystal's have r²SCAN's shift from spin–orbit coupling, which nothing else has, and a glass's lie in the tails of its bands. No energy has vibrations or temperature.", "known_errors": "Against 10 measured levels of dangling bonds at Si and SiC under SiO₂, HSE06 was 0.58 eV off on average (28% of the gap). That failed our check, as it did no better between like cases than predicting no change. On Si its +1/0 levels were on average 0.31 eV too low (28%), and its 0/−1 levels 0.13 eV too high (12%). On SiC those of a C adatom over a second-layer C, which may not be the measured centre, were 2.01 eV too high (62%). Against 46 measured levels of main-group defects in bulk crystals, placed in the middle of such stacks' channels, HSE06 gave a value for 43, and was 0.13 eV off on average (7% of the gap). That missed our marks, but beat predicting no change between like cases. Against 24 measured levels of transition metals placed likewise, HSE06 was 0.18 eV off on average (13% of the gap). That passed our check. Against 7 measured valence offsets of heterojunctions, HSE06 was 0.12 eV off on average (23% of their size). That missed our marks, but beat predicting no change between like cases. HSE06's isotropic hyperfine couplings were a median of 22% from 9 measured ones. That missed our marks, but beat predicting no change between like cases. This stack's HSE06 barrier for holes from Si₀.₇₅Ge₀.₂₅ into Si, as a mean over its interfaces, is 0.04 eV (21%) over the median of 4 laboratories' measurements. A 4×4 k-mesh moved r²SCAN's formation energies of seven defects by up to 0.03 eV (about 1%) in a stack on Si that is 12 Å wide, and a Si vacancy's by 0.18 eV (about 5%) in one of 11 Å. The search for forms had one round unless the method says two, and it can miss a lower one, above all in a glass. After one round, a harder search put some charge over 0.1 eV lower in r²SCAN in 18 of 70 random defects, by 0.55 eV on average (19% of those formation energies) and up to 1.3. After two, a third round did so in 8 of 50 others, by 0.47 eV on average (23% of those formation energies) and up to 1.0. A state with fewer than two unpaired electrons had our DFT code's light search for lower electronic states, and its standard one lowered none of 180 such states. In 139 defects, VASP's r²SCAN levels on the same structures differed by 0.02 eV on average (0.8% of the first layer's HSE06 gap).", "notes": ["In charge 0 the atoms ended in different forms in HSE06 and r²SCAN, so part of their difference is one of structure.", "In HSE06's charge 0 the added atom has displaced one of the stack's own, which leaves Si66 as the interstitial. ", "In charge +2 it lies 7.6 Å into the Si₀.₇₅Ge₀.₂₅ from interface 2, the (001) interface of Si under Si₀.₇₅Ge₀.₂₅.", "In charge +1 it lies 7.9 Å into the Si₀.₇₅Ge₀.₂₅ from interface 1, the (001) interface of Si₀.₇₅Ge₀.₂₅ under Si.", "In charge −1 it lies 6.9 Å into the Si₀.₇₅Ge₀.₂₅ from interface 2, the (001) interface of Si under Si₀.₇₅Ge₀.₂₅."], "conventions": "Edges, levels and orbitals count from each functional's own valence edge of Si₀.₇₅Ge₀.₂₅, where that layer comes nearest to the defect. A formation energy has the Fermi level there, and exchanges atoms with Si. A solid element has its r²SCAN structure, a dense k-mesh, and no spin unless it's Cr, Mn, Fe, Co or Ni. Atoms keep their numbers in the clean stack. The near atoms' places count from the defect's centre, with z across the layers. Each is at its periodic image nearest that, so a bond may cross the cell's edge. An IAO charge is an atom's charge in our DFT code's intrinsic atomic orbitals. A distortion includes any shift of whole layers against each other, which so small a cell can exaggerate.", "band_edges_eV": {"HSE06": {"Si₀.₇₅Ge₀.₂₅": {"valence": 0.0, "conduction": 0.91}, "Si": {"valence": -0.26, "conduction": 0.87}}, "HISS": {"Si₀.₇₅Ge₀.₂₅": {"valence": 0.0, "conduction": 1.17}, "Si": {"valence": -0.28, "conduction": 1.13}}, "TASK": {"Si₀.₇₅Ge₀.₂₅": {"valence": 0.0, "conduction": 0.83}, "Si": {"valence": -0.24, "conduction": 0.76}}, "r²SCAN": {"Si₀.₇₅Ge₀.₂₅": {"valence": 0.0, "conduction": 0.57}, "Si": {"valence": -0.24, "conduction": 0.52}}, "G₀W₀ from HSE06, in the bulk crystal, on HSE06's scale, with no like correction to the defect's levels": {"known_error": "G₀W₀'s edges aren't shown to be better than the hybrids'. It has no vertex terms or vibrations, its gap of Si is 1.41 eV, or 26% over the 1.12 measured at room temperature, and a start from r²SCAN made seven crystals' gaps 6 to 15% narrower.", "Si₀.₇₅Ge₀.₂₅": {"valence": -0.55, "conduction": 0.62}, "Si": {"valence": -0.81, "conduction": 0.6}}}, "lowest held charges as the Fermi level rises through the gap of Si₀.₇₅Ge₀.₂₅": {"HSE06": ["+2", "0", "−1"], "HISS": ["+2", "0", "−1"], "TASK": ["+2", "+1", "0", "−1"], "r²SCAN": ["+2", "+1", "0"]}, "charge_transition_levels": [{"charges": "+2/+1", "eV": {"HSE06": 0.46, "HISS": 0.59, "TASK": 0.29, "r²SCAN": 0.22}, "against Si₀.₇₅Ge₀.₂₅": {"in the gap": ["HSE06", "HISS", "TASK", "r²SCAN"]}, "in_HSE06": {"both_charges_can_be_the_lowest": false, "mass_weighted_distortion_angstrom_root_u": 10.6, "note": "The two charges differ in their bonds, so the distortion and any relaxation energy include that rebonding, which may have a barrier.", "from the edges of Si₀.₇₅Ge₀.₂₅, eV": {"over_valence": 0.46, "under_conduction": 0.45}, "from the edges of Si, eV": {"over_valence": 0.72, "under_conduction": 0.41}, "at the fixed atoms of charge +1": {"vertical_level_eV": 0.05, "relaxation_energy_eV": 0.41}, "eV in a cell of twice the area": 0.45}}, {"charges": "+2/0", "eV": {"HSE06": 0.41, "HISS": 0.56, "TASK": 0.3, "r²SCAN": 0.22}, "against Si₀.₇₅Ge₀.₂₅": {"in the gap": ["HSE06", "HISS", "TASK", "r²SCAN"]}, "in_HSE06": {"both_charges_can_be_the_lowest": true, "mass_weighted_distortion_angstrom_root_u": 9.5, "note": "The two charges differ in their bonds, so the distortion and any relaxation energy include that rebonding, which may have a barrier.", "from the edges of Si₀.₇₅Ge₀.₂₅, eV": {"over_valence": 0.41, "under_conduction": 0.5}, "from the edges of Si, eV": {"over_valence": 0.67, "under_conduction": 0.46}, "eV in a cell of twice the area": 0.41}}, {"charges": "+1/0", "eV": {"HSE06": 0.36, "HISS": 0.53, "TASK": 0.31, "r²SCAN": 0.23}, "against Si₀.₇₅Ge₀.₂₅": {"in the gap": ["HSE06", "HISS", "TASK", "r²SCAN"]}, "in_HSE06": {"both_charges_can_be_the_lowest": false, "mass_weighted_distortion_angstrom_root_u": 12.4, "note": "The two charges differ in their bonds, so the distortion and any relaxation energy include that rebonding, which may have a barrier.", "from the edges of Si₀.₇₅Ge₀.₂₅, eV": {"over_valence": 0.36, "under_conduction": 0.55}, "from the edges of Si, eV": {"over_valence": 0.62, "under_conduction": 0.51}, "at the fixed atoms of charge +1": {"vertical_level_eV": 0.63, "relaxation_energy_eV": 0.28}, "eV in a cell of twice the area": 0.37}}, {"charges": "0/−1", "eV": {"HSE06": 0.9, "HISS": 1.15, "TASK": 0.77, "r²SCAN": 0.66}, "against Si₀.₇₅Ge₀.₂₅": {"in the gap": ["HSE06", "HISS", "TASK"], "over the conduction edge": ["r²SCAN"]}, "in_HSE06": {"both_charges_can_be_the_lowest": true, "mass_weighted_distortion_angstrom_root_u": 14.3, "note": "The two charges differ in their bonds, so the distortion and any relaxation energy include that rebonding, which may have a barrier.", "from the edges of Si₀.₇₅Ge₀.₂₅, eV": {"over_valence": 0.9, "under_conduction": 0.01}, "from the edges of Si, eV": {"over_valence": 1.16, "under_conduction": -0.03}, "at the fixed atoms of charge −1": {"vertical_level_eV": 0.81, "relaxation_energy_eV": 0.09}, "eV in a cell of twice the area": 0.92}}], "U = E(q+1) + E(q−1) − 2E(q), in eV, by q": {"+1": {"HSE06": -0.1, "HISS": -0.06, "TASK": 0.03, "r²SCAN": 0.01}, "0": {"HSE06": 0.54, "HISS": 0.62, "TASK": 0.46, "r²SCAN": 0.43}}, "charge_states": [{"charge": "+2", "formation_energy_eV": {"HSE06": 3.26, "HISS": 3.41, "r²SCAN": 3.6}, "in_HSE06": {"net_spin_moment_mu_B": 0, "atoms": [{"atom": "Si241", "bonds_angstrom": {"Si47": 2.453, "Si41": 2.455, "Si66": 2.46, "Si62": 2.465}, "bond_angles_degrees": [107.7, 108.6, 109.6, 109.6, 110.2, 111.1], "iao_charge": 0.3}], "new_bonds_angstrom": {"Si41–Si241": 2.46, "Si47–Si241": 2.45, "Si62–Si241": 2.47, "Si66–Si241": 2.46}, "largest_move_of_a_host_atom_angstrom": {"within 5 Å": 0.13, "beyond": 0.05}, "included_correction_for_periodic_images_eV": 0.17, "near_atoms_angstrom": {"Si241": [-0.16, 0.79, -0.55], "Si66": [0.47, -1.09, 0.91], "Si56": [-1.4, -1.68, -0.52], "Si54": [2.31, -0.44, -0.52], "Si77": [-0.17, 0.79, 2.29], "Si41": [-2.09, 0.16, -1.92], "Si62": [-0.81, 2.67, 0.91], "Si47": [1.75, 1.42, -1.95], "Si52": [-2.65, 2.04, -0.52], "Ge37": [-0.17, 0.77, -3.35], "Si57": [1.06, 3.24, -0.52], "Ge73": [1.11, -2.92, 2.32], "Si61": [-3.23, -2.23, 0.87], "Si46": [-0.77, -3.44, -1.97], "Si43": [2.85, -2.24, -1.94], "Si81": [-2.01, 0.19, 3.64], "Si64": [4.11, 0.17, 0.88]}}, "change of HSE06's formation energy in a cell of twice the area, eV": 0.01, "higher_forms_without_the_electronic_search": {"HSE06": [{"eV_higher": 0.04, "net_spin_moment_mu_B": 0, "new_bonds_angstrom": {"Si52–Si241": 2.36, "Si57–Si241": 2.42, "Si62–Si67": 2.47, "Si62–Si82": 2.47, "Si62–Si87": 2.48, "Si62–Si241": 2.47, "Ge72–Si241": 2.47, "Si77–Si241": 2.42}, "broken_bonds_angstrom": {"Si52–Si62": 4.84, "Si57–Si62": 2.79, "Si62–Ge72": 2.79, "Si62–Si77": 2.76}}], "r²SCAN": [{"eV_higher": 0.05, "net_spin_moment_mu_B": 0, "new_bonds_angstrom": {"Si54–Si241": 2.45, "Si57–Si241": 2.45, "Si74–Si241": 2.45, "Si77–Si241": 2.47}}]}}, {"charge": "+1", "formation_energy_eV": {"HSE06": 3.72, "HISS": 4.01, "r²SCAN": 3.82}, "in_HSE06": {"net_spin_moment_mu_B": 1, "atoms": [{"atom": "Si241", "bonds_angstrom": {"Si77": 2.427, "Si56": 2.427, "Si52": 2.432, "Si62": 2.484, "Si66": 2.498, "Si41": 2.52}, "iao_charge": 0.06}], "new_bonds_angstrom": {"Si41–Si241": 2.52, "Si52–Si241": 2.43, "Si56–Si241": 2.43, "Si62–Si241": 2.48, "Si66–Si241": 2.5, "Si77–Si241": 2.43}, "largest_move_of_a_host_atom_angstrom": {"within 5 Å": 0.18, "beyond": 0.05}, "hirshfeld_spins": {"Si241": 0.2, "Si77": 0.06, "Si52": 0.05, "Si56": 0.05}, "hyperfine_couplings_MHz": [{"atom": "Si241", "isotope": "Si-29", "isotropic": -91.6, "principal_values": [-155.8, -59.7, -59.3]}, {"atom": "Si77", "isotope": "Si-29", "isotropic": -76.2, "principal_values": [-85.8, -71.6, -71.0]}, {"atom": "Si52", "isotope": "Si-29", "isotropic": -43.4, "principal_values": [-51.5, -39.8, -39.0]}, {"atom": "Si56", "isotope": "Si-29", "isotropic": -39.3, "principal_values": [-47.2, -35.7, -34.9]}], "localised_orbitals": [{"eV": 0.05, "spin": "up", "filling": 1.0, "share_on_the_near_atoms": 0.62, "largest_shares": {"Si241": 0.19, "Si77": 0.05, "Si52": 0.05, "Si56": 0.05}}], "included_correction_for_periodic_images_eV": 0.04, "near_atoms_angstrom": {"Si66": [0.48, -1.01, 0.82], "Si241": [-1.63, 0.31, 0.59], "Si56": [-1.38, -1.79, -0.6], "Si54": [2.29, -0.41, -0.55], "Si77": [-0.08, 0.82, 2.39], "Si41": [-2.0, 0.19, -1.9], "Si62": [-0.75, 2.62, 0.83], "Si47": [1.68, 1.39, -1.9], "Ge37": [-0.15, 0.77, -3.3], "Si57": [1.07, 3.19, -0.54], "Si52": [-2.7, 2.15, -0.6], "Ge73": [1.08, -2.84, 2.26], "Si61": [-3.22, -2.27, 0.83], "Si43": [2.86, -2.23, -1.93], "Si46": [-0.74, -3.52, -2.04], "Si81": [-1.98, 0.2, 3.67], "Si64": [4.09, 0.17, 0.86]}}, "change of HSE06's formation energy in a cell of twice the area, eV": 0.0, "higher_forms_without_the_electronic_search": {"HSE06": [{"eV_higher": 0.06, "net_spin_moment_mu_B": 1, "new_bonds_angstrom": {"Ge37–Si241": 2.59, "Si41–Si241": 2.4, "Si47–Si241": 2.41, "Si54–Si241": 2.52, "Si56–Si241": 2.51, "Si66–Si241": 2.42}}], "r²SCAN": [{"eV_higher": 0.03, "net_spin_moment_mu_B": 1, "new_bonds_angstrom": {"Si47–Si241": 2.4, "Si54–Si241": 2.51, "Si57–Si241": 2.49, "Si62–Si241": 2.4, "Si66–Si241": 2.38, "Si77–Si241": 2.54}}, {"eV_higher": 0.07, "net_spin_moment_mu_B": 1, "new_bonds_angstrom": {"Si41–Si241": 2.5, "Si52–Si241": 2.41, "Si56–Si241": 2.41, "Si61–Si241": 2.51, "Si69–Si241": 2.52, "Si71–Si241": 2.4}}, {"eV_higher": 0.11, "net_spin_moment_mu_B": 1, "new_bonds_angstrom": {"Ge37–Si241": 2.46, "Si41–Si241": 2.5, "Si47–Si241": 2.5, "Si54–Si241": 2.42, "Si56–Si241": 2.42, "Si66–Si241": 2.54}}, {"eV_higher": 0.19, "net_spin_moment_mu_B": 1, "new_bonds_angstrom": {"Si43–Si241": 2.37, "Si47–Si241": 2.34, "Si54–Ge73": 2.44, "Si54–Si79": 2.4, "Si54–Si83": 2.54, "Si54–Si241": 2.41, "Si64–Si241": 2.47, "Si66–Si241": 2.47}, "broken_bonds_angstrom": {"Si43–Si54": 3.17, "Si47–Si54": 4.7}}]}}, {"charge": "0", "formation_energy_eV": {"HSE06": 4.08, "HISS": 4.53, "r²SCAN": 4.05}, "in_HSE06": {"net_spin_moment_mu_B": 0, "atoms": [{"atom": "Si241", "bonds_angstrom": {"Si56": 2.332, "Si66": 2.403, "Si54": 2.488, "Si77": 2.519}, "bond_angles_degrees": [59.9, 60.9, 110.8, 113.4, 116.6, 117.5], "iao_charge": -0.03}, {"atom": "Si56", "bonds_angstrom": {"Si241": 2.332, "Si61": 2.34, "Si46": 2.34, "Si41": 2.343}, "bond_angles_degrees": [76.6, 110.7, 111.1, 113.9, 118.3, 119.6], "iao_charge": -0.04, "iao_charge_in_the_clean_stack": 0.0}, {"atom": "Si66", "bonds_angstrom": {"Ge73": 2.357, "Si241": 2.403, "Si77": 2.46, "Si54": 2.481}, "bond_angles_degrees": [61.2, 62.4, 111.3, 113.0, 115.4, 116.5], "iao_charge": -0.05, "iao_charge_in_the_clean_stack": 0.02}], "new_bonds_angstrom": {"Si54–Si241": 2.49, "Si56–Si241": 2.33, "Si66–Si241": 2.4, "Si77–Si241": 2.52}, "broken_bonds_angstrom": {"Si56–Si66": 3.96}, "largest_move_of_a_host_atom_angstrom": {"within 5 Å": 1.43, "beyond": 0.14}, "included_correction_for_periodic_images_eV": 0.0, "near_atoms_angstrom": {"Si241": [0.0, 0.0, 0.0], "Si56": [-1.51, -1.65, -0.64], "Si66": [1.54, -0.72, 1.69], "Si54": [2.38, -0.37, -0.61], "Si77": [-0.19, 0.9, 2.34], "Si62": [-0.77, 2.57, 0.78], "Si47": [1.63, 1.42, -1.92], "Si41": [-2.12, 0.19, -1.96], "Si52": [-2.62, 2.01, -0.57], "Ge37": [-0.22, 0.77, -3.3], "Si57": [1.06, 3.21, -0.53], "Ge73": [1.13, -2.95, 2.34], "Si61": [-3.23, -2.23, 0.85], "Si46": [-0.79, -3.43, -1.98], "Si43": [2.83, -2.25, -1.94], "Si81": [-2.01, 0.17, 3.63], "Si64": [4.12, 0.17, 0.89]}}, "change of HSE06's formation energy in a cell of twice the area, eV": 0.02, "higher_forms_without_the_electronic_search": {"HSE06": [{"eV_higher": 0.04, "net_spin_moment_mu_B": 0, "new_bonds_angstrom": {"Ge37–Si241": 2.37, "Si47–Si241": 2.4, "Si54–Si241": 2.48, "Si57–Si241": 2.47}, "broken_bonds_angstrom": {"Ge37–Si47": 3.92}}, {"eV_higher": 0.11, "net_spin_moment_mu_B": 0, "new_bonds_angstrom": {"Si41–Si241": 2.41, "Si52–Si241": 2.44, "Si56–Si241": 2.42, "Si62–Si241": 2.36, "Si66–Si241": 2.36, "Si77–Si241": 2.4}}], "r²SCAN": [{"eV_higher": 0.06, "net_spin_moment_mu_B": 0, "new_bonds_angstrom": {"Si54–Si241": 2.48, "Si56–Si241": 2.33, "Si66–Si241": 2.39, "Si77–Si241": 2.51}, "broken_bonds_angstrom": {"Si56–Si66": 3.95}}, {"eV_higher": 0.1, "net_spin_moment_mu_B": 0, "new_bonds_angstrom": {"Ge37–Si241": 2.37, "Si47–Si241": 2.4, "Si54–Si241": 2.47, "Si57–Si241": 2.47}, "broken_bonds_angstrom": {"Ge37–Si47": 3.91}}, {"eV_higher": 0.31, "net_spin_moment_mu_B": 0, "new_bonds_angstrom": {"Si43–Si241": 2.32, "Si47–Si241": 2.27, "Si54–Si241": 2.26, "Si66–Si241": 2.38}, "broken_bonds_angstrom": {"Si43–Si54": 2.82, "Si47–Si54": 4.13}}]}}, {"charge": "−1", "formation_energy_eV": {"HSE06": 4.98, "HISS": 5.68, "r²SCAN": 4.71}, "in_HSE06": {"net_spin_moment_mu_B": 1, "atoms": [{"atom": "Si241", "bonds_angstrom": {"Ge37": 2.339, "Si57": 2.443, "Si47": 2.447, "Si54": 2.455}, "bond_angles_degrees": [59.8, 60.3, 108.2, 110.8, 117.6, 117.8], "iao_charge": -0.1}, {"atom": "Ge37", "bonds_angstrom": {"Si241": 2.339, "Si26": 2.371, "Si41": 2.405, "Ge22": 2.424}, "bond_angles_degrees": [72.9, 111.2, 112.4, 113.0, 120.3, 120.8], "iao_charge": -0.1, "iao_charge_in_the_clean_stack": -0.07}, {"atom": "Si47", "bonds_angstrom": {"Ge34": 2.348, "Si54": 2.444, "Si241": 2.447, "Si57": 2.458}, "bond_angles_degrees": [59.8, 60.3, 108.1, 111.0, 117.3, 118.3], "iao_charge": -0.1, "iao_charge_in_the_clean_stack": 0.04}], "new_bonds_angstrom": {"Ge37–Si241": 2.34, "Si47–Si241": 2.45, "Si54–Si241": 2.45, "Si57–Si241": 2.44}, "broken_bonds_angstrom": {"Ge37–Si47": 3.94}, "largest_move_of_a_host_atom_angstrom": {"within 5 Å": 1.38, "beyond": 0.11}, "hirshfeld_spins": {"Si241": 0.11, "Si47": 0.11, "Si54": 0.04, "Si57": 0.03}, "hyperfine_couplings_MHz": [{"atom": "Si66", "isotope": "Si-29", "isotropic": -95.9, "principal_values": [-101.1, -93.9, -92.7]}, {"atom": "Si64", "isotope": "Si-29", "isotropic": -94.2, "principal_values": [-99.8, -91.9, -91.0]}, {"atom": "Si241", "isotope": "Si-29", "isotropic": -20.0, "principal_values": [-56.3, -2.4, -1.3]}, {"atom": "Si47", "isotope": "Si-29", "isotropic": -16.8, "principal_values": [-51.6, 0.2, 0.9]}], "localised_orbitals": [{"eV": 0.11, "spin": "down", "filling": 1.0, "share_on_the_near_atoms": 0.53, "largest_shares": {"Si47": 0.15, "Si241": 0.14}}, {"eV": 0.82, "spin": "up", "filling": 1.0, "share_on_the_near_atoms": 0.46, "largest_shares": {"Si241": 0.1, "Si47": 0.1, "Si54": 0.04, "Si57": 0.03}}], "included_correction_for_periodic_images_eV": 0.03, "near_atoms_angstrom": {"Si66": [0.41, -1.01, 0.85], "Si241": [0.5, 1.0, -1.21], "Si56": [-1.4, -1.63, -0.54], "Si54": [2.3, -0.49, -0.46], "Si77": [-0.17, 0.79, 2.25], "Si62": [-0.8, 2.58, 0.86], "Si41": [-2.1, 0.16, -1.91], "Si52": [-2.61, 2.0, -0.54], "Si57": [1.02, 3.27, -0.46], "Ge37": [-0.29, 0.73, -3.39], "Si47": [2.82, 1.77, -1.21], "Ge73": [1.06, -2.84, 2.27], "Si61": [-3.21, -2.23, 0.85], "Si46": [-0.79, -3.43, -1.93], "Si43": [2.82, -2.22, -1.95], "Si81": [-1.99, 0.2, 3.62], "Si64": [4.12, 0.16, 0.89], "Si26": [0.43, -1.09, -4.73], "Ge34": [3.61, 2.06, -3.41], "Ge22": [-0.8, 2.67, -4.76]}}, "change of HSE06's formation energy in a cell of twice the area, eV": 0.04, "higher_forms_without_the_electronic_search": {"r²SCAN": [{"eV_higher": 0.21, "net_spin_moment_mu_B": 1, "new_bonds_angstrom": {"Si43–Si241": 2.4, "Si47–Si241": 2.27, "Si54–Si241": 2.41, "Si66–Si241": 2.42}, "broken_bonds_angstrom": {"Si47–Si54": 3.91}}]}}], "charges_tried_and_not_held": {"HSE06": {"−2": "an electron lay in the stack's own empty states, wholly or in part"}, "r²SCAN": {"+4": "a hole lay in the stack's own filled states, wholly or in part", "+3": "a hole lay in the stack's own filled states, wholly or in part", "−2": "an electron lay in the stack's own empty states, wholly or in part"}}, "agreement_of_the_functionals": {"formation_energies_of_one_sign": "4 of 4"}, "run_times": ["r²SCAN relaxation in our DFT code (240 atoms): 38 s on 16 vCPUs (AMD EPYC).", "search of the defect's forms with the learned potential PET-MAD, 2 runs (241 atoms): 227 to 416 s each on 16 vCPUs (AMD EPYC).", "r²SCAN single point with a search for lower states in our DFT code (240 atoms): 121 s on 16 vCPUs (AMD EPYC).", "r²SCAN rough single points on the proposed forms in our DFT code, 4 runs (241 atoms): 93 to 154 s each on 16 vCPUs (AMD EPYC 9755).", "r²SCAN relaxation in our DFT code, 37 runs (241 atoms): 9 to 28 s each on one H100.", "relaxations with a learned potential, and not DFT, 8 runs (241 atoms): 5 to 13 s each on one shared H100.", "r²SCAN single point with a search for lower states in our DFT code, 4 runs (241 atoms): 11 to 24 s each on one H100.", "HSE06 relaxation in our DFT code, 2 runs (240 to 480 atoms): 15 to 34 s each on one H200.", "HSE06 single point with a search for lower states in our DFT code (240 atoms): 36 s on one H200.", "HSE06 relaxation in our DFT code, 16 runs (241 to 481 atoms): 15 to 71 s each on one H100.", "HSE06 single point with a search for lower states in our DFT code, 7 runs (241 atoms): 36 to 48 s each on one H100.", "HISS single point with a search for lower states in our DFT code, 4 runs (241 atoms): 54 to 81 s each on one H100.", "HISS single point with a search for lower states in our DFT code (240 atoms): 59 s on one H200.", "TASK single point with a search for lower states in our DFT code, 4 runs (241 atoms): 11 to 15 s each on one H100.", "TASK single point with a search for lower states in our DFT code (240 atoms): 140 s on 16 vCPUs (AMD EPYC)."]}